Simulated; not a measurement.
{"formula": "MgSiO3", "space_group": "R-3", "property": "Seebeck coefficient against doping and temperature", "of": {"carriers": "holes"}, "method": {"name": "Boltzmann equation at a constant relaxation time, on r²SCAN's bands with spin–orbit coupling", "program": "The DFT code and BoltzTraP2 26.3.1", "known_error": "In our only tests with gaps over 1 eV in r²SCAN, on three oxides and TiCoSb, whose gaps reach 2.2 eV, it fell short of all 14 measured coefficients, typically by a third."}, "notes": ["BoltzTraP2 interpolated the bands from 283 k-points that symmetry leaves distinct, and misses further points near the edges by about 2 meV.", "Each mass is that of one parabolic band with as many holes and the same conductivity or Seebeck coefficient.", "The values without an axis are for grains of all orientations side by side.", "While one sign of carrier conducts, the coefficient depends on how the relaxation time changes with energy, and not on its length. The second set of values has scattering in proportion to the density of states, which in doped crystals missed measurements by more, nearly always falling short, and sometimes had the wrong sign.", "Doping only moves the Fermi level in the static crystal's bands, which is crude at 10²¹ per cm³. Phonon drag and polarons are left out, and whether the crystal can be so doped or so heated isn't calculated.", "The remaining notes are on the crystal's structure and ground state.", "The gap in r²SCAN is typically 20 to 30% too narrow, by our tests."], "caution": "Some of these results are doubtful; see the notes after them.", "values": {"net_doping_per_cm3": [1e+18, 1e+19, 1e+20, 1e+21], "seebeck_coefficient_microvolt_per_K": {"300 K": [798, 600, 402, 212], "600 K": [874, 676, 477, 280], "900 K": [908, 710, 512, 314]}, "seebeck_coefficient_with_scattering_by_density_of_states_microvolt_per_K": {"300 K": [743, 545, 348, 167], "600 K": [838, 640, 442, 248], "900 K": [885, 686, 488, 292]}, "seebeck_coefficient_by_axis_microvolt_per_K": {"a": {"300 K": [823, 625, 427, 238], "600 K": [894, 696, 498, 300], "900 K": [925, 727, 529, 330]}, "c": {"300 K": [779, 580, 383, 191], "600 K": [852, 653, 455, 258], "900 K": [886, 687, 489, 291]}}, "conductivity_over_relaxation_time_1e18_per_ohm_m_s": {"300 K": [0.0068, 0.068, 0.67, 6.4], "600 K": [0.0054, 0.054, 0.54, 5.3], "900 K": [0.0045, 0.045, 0.45, 4.4]}, "conductivity_over_relaxation_time_by_axis_1e18_per_ohm_m_s": {"a": {"300 K": [0.0044, 0.044, 0.44, 4.3], "600 K": [0.0042, 0.042, 0.42, 4.2], "900 K": [0.0038, 0.038, 0.38, 3.8]}, "c": {"300 K": [0.012, 0.12, 1.1, 10], "600 K": [0.0077, 0.077, 0.77, 7.3], "900 K": [0.0058, 0.058, 0.57, 5.6]}}, "fermi_level_below_the_valence_band_top_eV": {"300 K": [-0.18, -0.12, -0.06, 0.01], "600 K": [-0.42, -0.3, -0.18, -0.05], "900 K": [-0.67, -0.49, -0.31, -0.13]}, "conductivity_mass_in_electron_masses": {"300 K": [4.1, 4.1, 4.2, 4.4], "600 K": [5.2, 5.2, 5.2, 5.4], "900 K": [6.3, 6.3, 6.3, 6.4]}, "seebeck_mass_in_electron_masses": {"300 K": [11, 11, 11, 11], "600 K": [9.5, 9.5, 9.5, 9.4], "900 K": [8.3, 8.3, 8.3, 8.2]}, "highest_power_factor_over_relaxation_time_1e10_W_per_m_K2_s": {"300 K": 29, "600 K": 41, "900 K": 43}, "doping_at_that_power_factor_per_cm3": {"300 K": 1e+21, "600 K": 1e+21, "900 K": 1e+21}, "seebeck_coefficient_at_that_power_factor_microvolt_per_K": {"300 K": 212, "600 K": 280, "900 K": 314}, "gap_of_these_bands_eV": 7.1}, "structure": {"cell": {"a": 4.731, "c": 13.562}, "sites": [["Mg", "6c", 0, 0, 0.1404], ["Si", "6c", 0, 0, 0.3422], ["O", "18f", 0.0113, 0.3807, 0.9264]], "relaxed_in": "r²SCAN", "starting_structure": "a calculated one from the Materials Project"}, "ground_state": {"method": "r²SCAN", "program": "dft", "energy_above_hull_meV_per_atom": 109, "magnetic_order": "none"}, "notes_on_the_results": {"notes": ["The bands have a gap of 7.10 eV, against a gap of 7.10 eV without spin–orbit coupling.", "Within 0.3 eV of their top, the valence bands have maxima at a point near k = (0.09, 0.16, 0.06) (one valley) and at a point near k = (0.24, −0.12, 0.18) (6 valleys, 0.09 eV lower). Here k is in the reciprocal axes of the conventional cell. Valleys with a barrier of under 15 meV between them count as one.", "The highest power factor is sought among the dopings of 10¹⁷ to 10²¹ per cm³ that give the coefficient the carriers' own sign, and leave the Fermi level within 0.5 eV of the gap. At 300, 600 and 900 K it is still rising at one of those limits.", "The remaining notes are on the crystal's structure and ground state.", "The crystal lies 109 meV per atom above another structure of this formula, a measured one (COD 1548551) in space group P2_1/c."]}, "run_times": {"this_property": ["r²SCAN+SOC single point with band energies, 3 runs (10 atoms, 100 k-points): from 5 s (bands at 40 k-points) to 14 s (bands at 205 k-points) on 16 vCPUs (AMD EPYC), summing to 27 s.", "BoltzTraP2, band interpolation and Boltzmann transport (10 atoms, 8 bands, 283 irreducible k-points): 10 s on 4 vCPUs (Intel Xeon).", "BoltzTraP2, band interpolation and search for valleys (10 atoms, 8 bands, 283 irreducible k-points): 5 s on 4 vCPUs (Intel Xeon).", "Together these used 8.2 vCPU-minutes."]}}